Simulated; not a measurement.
{"formula": "HoVO3", "space_group": "Pnma", "property": "phonon spectrum", "method": {"name": "harmonic phonons by finite displacements in r²SCAN+U", "program": "Our DFT code for the forces and phonopy 4.13 for the interpolation, with our own scripts for the force constants and sums", "known_error": "In our tests of r²SCAN on magnetic insulators, mostly with a U, the highest optical frequency at Γ, without any longitudinal shift, was typically 1% from the measured one and at worst 35% (17 crystals), and the entropy, which lacks the spins' part, up to 22% too low (4)."}, "notes": ["The force constants are from frozen waves at 8 distinct wavevectors, on a superlattice that is at least 10 Å across.", "The LO–TO splitting is from Born charges and ε∞ found by perturbation theory in our DFT code with PBEsol+U, on the crystal as relaxed in PBEsol+U, with a U of 2.4 eV on V, so the longitudinal modes and the highest frequency are less sure than the rest.", "The sums over the modes are given whether or not the crystal survives to each temperature, and leave out anharmonicity, thermal expansion and the spins' part.", "The sums also lack the part of the 4f electrons that are held in the core.", "An instability between the calculated wavevectors could be missed, as could a weak one to a uniform strain.", "The Debye temperature is that of a Debye spectrum with the same mean frequency, and can lie far from the usual one, which rests on the sound waves.", "The dispersion's lines are in the reciprocal axes of the conventional cell, and run from Γ up to the wave that doubles the primitive cell. A point with * is interpolated, which is least sure for the lowest branches, and can make a real mode imaginary. At ζ = 0 the longitudinal modes have their shift for that direction.", "Wavevectors q are in the reciprocal axes of the conventional cell.", "Our tests of these vibrations against measurement had no crystal with a partly filled 4f shell in the core.", "The remaining notes are on the crystal's structure and ground state.", "Ho is calculated as trivalent, with its 4f electrons held in the core, so their moment and levels are left out. Its PAW file is pslibrary's, regenerated with an added f projector that was set by agreement with VASP.", "In our tests on oxides, the gap in r²SCAN with a U missed measured ones by 0.5 eV on average, and was about as often too wide as too narrow.", "r²SCAN+U can choose the wrong magnetic order, or give one to a crystal that really has none."], "structure": {"cell": {"a": 5.597, "b": 7.519, "c": 5.264}, "sites": [["Ho", "4c", 0.0725, 0.25, 0.4758], ["V", "4a", 0, 0, 0], ["O", "4c", 0.4598, 0.25, 0.6176], ["O", "8d", 0.2008, 0.5595, 0.6844]], "relaxed_in": "r²SCAN+U (U = 1 eV on V)", "starting_structure": "a measured one from the Crystallography Open Database"}, "values": {"has_imaginary_modes": false, "highest_frequency_cm-1": 701, "optical_frequencies_at_gamma_cm-1": [77, 104, 112, 114, 121, 131, 132, 137, 163, 165, 177, 181, 198, 213, 231, 255, 272, 276, 285, 303, 304, 320, 322, 327, 334, 344, 346, 360, 360, 361, 366, 371, 381, 393, 403, 411, 429, 446, 454, 455, 478, 488, 493, 506, 511, 513, 519, 527, 532, 537, 541, 542, 556, 562, 668, 671, 701], "frequencies_at_zone_boundary_cm-1": {"q = (0, 1/2, 0)": [62, 62, 77, 77, 99, 99, 109, 109, 132, 132, 146, 146, 175, 175, 206, 206, 235, 235, 263, 263, 280, 280, 292, 292, 313, 313, 328, 328, 354, 354, 366, 366, 368, 368, 384, 384, 402, 402, 419, 419, 467, 467, 476, 476, 500, 500, 517, 517, 517, 517, 518, 518, 543, 543, 545, 545, 682, 682, 692, 692], "q = (1/2, 1/2, 0)": [80, 80, 80, 80, 104, 104, 104, 104, 134, 134, 134, 134, 217, 217, 217, 217, 256, 256, 256, 256, 278, 278, 278, 278, 295, 295, 295, 295, 353, 353, 353, 353, 379, 379, 379, 379, 417, 417, 417, 417, 448, 448, 448, 448, 515, 515, 515, 515, 525, 525, 525, 525, 541, 541, 541, 541, 700, 700, 700, 700], "q = (1/2, 0, 1/2)": [81, 81, 87, 87, 98, 98, 101, 101, 124, 124, 166, 166, 182, 182, 215, 215, 237, 237, 240, 240, 248, 248, 285, 285, 289, 289, 325, 325, 335, 335, 370, 370, 371, 371, 397, 397, 428, 428, 433, 433, 433, 433, 461, 461, 495, 495, 505, 505, 519, 519, 530, 530, 545, 545, 577, 577, 659, 659, 686, 686], "q = (1/2, 0, 0)": [83, 83, 84, 84, 106, 106, 114, 114, 128, 128, 136, 136, 173, 173, 233, 233, 239, 239, 262, 262, 272, 272, 285, 285, 298, 298, 315, 315, 339, 339, 347, 347, 379, 379, 387, 387, 405, 405, 428, 428, 439, 439, 466, 466, 492, 492, 520, 520, 521, 521, 542, 542, 544, 544, 551, 551, 693, 693, 694, 694], "q = (0, 0, 1/2)": [84, 84, 88, 88, 93, 93, 105, 105, 123, 123, 145, 145, 178, 178, 236, 236, 240, 240, 251, 251, 253, 253, 295, 295, 305, 305, 322, 322, 337, 337, 351, 351, 386, 386, 387, 387, 397, 397, 436, 436, 441, 441, 478, 478, 484, 484, 497, 497, 519, 519, 537, 537, 542, 542, 571, 571, 669, 669, 694, 694], "q = (1/2, 1/2, 1/2)": [87, 87, 87, 87, 98, 98, 98, 98, 136, 136, 136, 136, 217, 217, 217, 217, 236, 236, 236, 236, 260, 260, 260, 260, 311, 311, 311, 311, 346, 346, 346, 346, 400, 400, 400, 400, 429, 429, 429, 429, 436, 436, 436, 436, 510, 510, 510, 510, 520, 520, 520, 520, 552, 552, 552, 552, 681, 681, 681, 681], "q = (0, 1/2, 1/2)": [90, 90, 97, 97, 100, 100, 102, 102, 112, 112, 130, 130, 221, 221, 222, 222, 250, 250, 251, 251, 271, 271, 278, 278, 302, 302, 303, 303, 344, 344, 356, 356, 380, 380, 384, 384, 414, 414, 428, 428, 455, 455, 460, 460, 491, 491, 495, 495, 522, 522, 524, 524, 536, 536, 576, 576, 685, 685, 691, 691]}, "dispersion_cm-1": {"(ζ, 0, 0)": {"ζ = 0": [0, 0, 0, 77, 104, 112, 114, 121, 131, 132, 137, 163, 165, 177, 181, 198, 230, 231, 255, 272, 285, 288, 304, 307, 320, 321, 327, 334, 344, 346, 360, 360, 361, 367, 371, 393, 403, 411, 429, 437, 446, 454, 455, 488, 493, 504, 506, 511, 513, 519, 527, 537, 541, 541, 548, 556, 668, 671, 700, 701], "ζ = 1/4*": [47, 54, 82, 90, 105, 109, 114, 116, 117, 132, 134, 151, 166, 184, 200, 216, 226, 229, 257, 261, 287, 294, 295, 299, 305, 310, 317, 329, 338, 347, 355, 358, 365, 374, 374, 393, 406, 410, 414, 441, 442, 445, 461, 478, 487, 506, 508, 515, 518, 519, 539, 542, 542, 543, 548, 550, 677, 681, 699, 701], "ζ = 1/2": [83, 83, 84, 84, 106, 106, 114, 114, 128, 128, 136, 136, 173, 173, 233, 233, 239, 239, 262, 262, 272, 272, 285, 285, 298, 298, 315, 315, 339, 339, 347, 347, 379, 379, 387, 387, 405, 405, 428, 428, 439, 439, 466, 466, 492, 492, 520, 520, 521, 521, 542, 542, 544, 544, 551, 551, 693, 693, 694, 694]}, "(0, ζ, 0)": {"ζ = 0": [0, 0, 0, 77, 104, 112, 114, 121, 131, 132, 137, 163, 177, 181, 194, 199, 213, 231, 255, 272, 276, 285, 303, 304, 321, 327, 334, 344, 346, 348, 360, 360, 362, 366, 371, 381, 393, 411, 429, 446, 454, 455, 478, 483, 488, 493, 506, 511, 513, 519, 527, 532, 537, 541, 556, 562, 668, 671, 672, 701], "ζ = 1/4*": [34, 42, 65, 78, 102, 104, 106, 116, 130, 136, 137, 157, 177, 178, 200, 208, 212, 250, 254, 268, 269, 281, 292, 305, 323, 324, 330, 330, 353, 353, 356, 364, 365, 372, 374, 384, 401, 401, 420, 436, 458, 463, 475, 485, 496, 497, 508, 513, 514, 519, 519, 528, 539, 541, 551, 555, 675, 677, 679, 700], "ζ = 1/2": [62, 62, 77, 77, 99, 99, 109, 109, 132, 132, 146, 146, 175, 175, 206, 206, 235, 235, 263, 263, 280, 280, 292, 292, 313, 313, 328, 328, 354, 354, 366, 366, 368, 368, 384, 384, 402, 402, 419, 419, 467, 467, 476, 476, 500, 500, 517, 517, 517, 517, 518, 518, 543, 543, 545, 545, 682, 682, 692, 692]}, "(0, 0, ζ)": {"ζ = 0": [0, 0, 0, 77, 104, 112, 114, 121, 132, 132, 137, 163, 165, 177, 198, 213, 217, 231, 255, 272, 276, 285, 303, 304, 320, 321, 329, 334, 346, 358, 360, 360, 361, 366, 371, 381, 393, 403, 423, 429, 454, 455, 478, 488, 493, 506, 507, 511, 519, 519, 527, 532, 537, 541, 541, 562, 663, 668, 671, 701], "ζ = 1/4*": [47, 49, 87, 91, 91, 111, 115, 116, 117, 123, 131, 158, 166, 196, 214, 215, 217, 225, 252, 254, 278, 282, 293, 301, 310, 319, 322, 327, 350, 351, 351, 354, 371, 379, 380, 382, 398, 407, 413, 428, 452, 466, 466, 477, 487, 494, 496, 515, 517, 522, 527, 535, 540, 545, 556, 568, 666, 670, 678, 701], "ζ = 1/2": [84, 84, 88, 88, 93, 93, 105, 105, 123, 123, 145, 145, 178, 178, 236, 236, 240, 240, 251, 251, 253, 253, 295, 295, 305, 305, 322, 322, 337, 337, 351, 351, 386, 386, 387, 387, 397, 397, 436, 436, 441, 441, 478, 478, 484, 484, 497, 497, 519, 519, 537, 537, 542, 542, 571, 571, 669, 669, 694, 694]}}, "density_of_states": {"bin_width_cm-1": 40, "percent_of_modes": [0, 2, 11, 6, 3, 6, 8, 9, 7, 8, 7, 6, 9, 9, 2, 0, 2, 5]}, "mean_frequency_cm-1": 348, "mean_frequency_by_element_cm-1": {"Ho": 130, "V": 314, "O": 433}, "debye_temperature_of_the_mean_frequency_K": 668, "widest_gap_cm-1": 82, "branch_groups": [{"branches": 56, "range_cm-1": [0, 577], "kinetic_energy_percent": {"O": 58, "Ho": 21, "V": 21}}, {"branches": 4, "range_cm-1": [659, 701], "kinetic_energy_percent": {"O": 93}}], "zero_point_energy_meV_per_atom": 64.8, "vibrational_free_energy_meV_per_atom": {"50 K": 65, "100 K": 63, "200 K": 54, "298 K": 38, "600 K": -48, "1000 K": -217}, "vibrational_entropy_J_per_K_mol_atoms": {"50 K": 1.2, "100 K": 4.6, "200 K": 12.3, "298 K": 19.2, "600 K": 34.3, "1000 K": 46.5}, "isochoric_heat_capacity_J_per_K_mol_atoms": {"50 K": 2.8, "100 K": 7.4, "200 K": 15.2, "298 K": 19.3, "600 K": 23.3, "1000 K": 24.3}, "isochoric_specific_heat_at_298_K_J_per_g_K": 0.366, "mean_on_site_force_constant_N_per_m": {"Ho": 219, "V": 335, "O": 195}, "rms_displacement_along_one_axis_at_298_K_Å": {"Ho": 0.065, "V": 0.056, "O": 0.073}, "rms_displacement_along_one_axis_at_0_K_Å": {"Ho": 0.031, "V": 0.035, "O": 0.054}, "rms_displacement_by_axis_at_298_K_Å": {"Ho": {"a": 0.059, "b": 0.069, "c": 0.067}, "V": {"a": 0.055, "b": 0.056, "c": 0.057}, "O": {"a": 0.07, "b": 0.075, "c": 0.074}}}, "ground_state": {"method": "r²SCAN+U", "program": "our DFT code", "energy_above_hull_meV_per_atom": 0, "magnetic_order_without_4f_moments": "antiferromagnetic"}, "notes_on_the_results": {"notes": ["The optical frequencies at Γ are without the shift of the longitudinal modes, which takes none above the highest.", "The zone's boundary is listed only where a wave doubles the cell. The softest mode there has 71% of its kinetic energy on Ho, 15% on O and 14% on V, and moves the atoms mostly along c. Ho moves furthest.", "The forces are those of its calculated antiferromagnetic order at 0 K."]}, "run_times": {"this_property": ["Our DFT code, r²SCAN+U single point, 81 runs (spin-polarised): from 20 s (20 atoms, 128 k-points) to 2.8 min (40 atoms, 64 k-points) on 16 vCPUs (AMD EPYC), summing to 2.5 h.", "Our DFT code, PBEsol+U single point, 4 runs (20 atoms, spin-polarised): from 13 s (24 k-points, light settings) to 37 s (54 k-points) on 4 vCPUs (AMD EPYC), summing to 93 s.", "Our DFT code, PBEsol+U single point (20 atoms, 200 k-points, spin-polarised): 28 s on 16 vCPUs (AMD EPYC).", "Our DFT code, PBEsol+U search for the lowest filling of the orbitals, 2 runs (20 atoms, 18 k-points, spin-polarised, light settings): 14 to 65 s each on 4 vCPUs (AMD EPYC).", "Our DFT code, PBEsol+U relaxation (20 atoms, 54 k-points, spin-polarised, 5 steps): 46 s on 16 vCPUs (AMD EPYC).", "Our DFT code, PBEsol+U single point with band energies, 3 runs (20 atoms, 200 k-points, spin-polarised): from 21 s (bands at 42 k-points) to 31 s (bands at 101 k-points) on 16 vCPUs (AMD EPYC), summing to 73 s.", "Our DFT code, PBEsol+U DFPT permittivity and Born charges with their ground state (20 atoms, 96 k-points, 384-point k-mesh for the field's response in a reduced basis, spin-polarised): 5.3 min on 16 vCPUs (AMD EPYC).", "phonopy, phonon spectrum and thermal properties from given force constants (20 atoms): 4 s on 4 vCPUs (AMD EPYC).", "phonopy, phonon density of states from given force constants (20 atoms): 2 s on 4 vCPUs (AMD EPYC).", "phonopy, phonon dispersion from given force constants (20 atoms): 1 s on 4 vCPUs (AMD EPYC).", "Together these used 41 vCPU-hours."]}}